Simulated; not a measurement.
{"formula": "Y2ScAg", "space_group": "P4mm", "property": "a calculation that gave no result", "of": {"calculation": "a calculation of field gradients", "settings": {"element": "Sc", "spin_orbit": false}}, "method": {"name": "a calculation of field gradients, for the crystal as relaxed in r²SCAN", "program": "dft"}, "notes": ["The remaining notes are on the crystal's structure and ground state.", "r²SCAN can give a metal moments that are too large, or that the real one lacks, and can choose the wrong order."], "caution": "The crystal's structure or ground state is in some doubt; see the notes after the results.", "structure": {"cell": {"a": 3.53, "c": 8.532}, "sites": [["Y", "1a", 0, 0, 0], ["Y", "1b", 0.5, 0.5, 0.3097], ["Sc", "1a", 0, 0, 0.5877], ["Ag", "1b", 0.5, 0.5, 0.7681]], "relaxed_in": "r²SCAN", "starting_structure": "a calculated one from the Alexandria database"}, "ground_state": {"method": "r²SCAN", "program": "dft", "energy_above_hull_meV_per_atom": 70, "magnetic_order": "antiferromagnetic"}, "notes_on_the_results": {"notes": ["The electrons settled in another state when they were calculated again.", "The remaining notes are on the crystal's structure and ground state.", "In its magnetic order, a distortion strains the crystal by up to 0.3%, which is averaged out in the structure that is given."]}, "run_times": {"this_calculation": ["r²SCAN single point with electric field gradients, 3 runs (8 atoms, spin-polarised): from 9.3 min (1,800 k-points) to 14 min (900 k-points) on 16 vCPUs (Intel Xeon), summing to 34 min."]}}